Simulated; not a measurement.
{"title": "On fluorinated monoclinic ZrO₂(-111), with 18.0 F per nm², one Zr atom takes 3 NH₂ in exchange for the surface's halide", "sort": "ligand exchange", "process": "A model of a step in thermal atomic layer etching. Materials and reagents are varied systematically, so this pair needn't be a known or workable etch.", "surface": "fluorinated monoclinic ZrO₂(-111), with 18.0 F per nm². The reacting atom is one of the top Zr atoms, chosen for its bonds to F. As prepared it has 5 F and 3 O as neighbours, of which 1 F is terminal. But the starting surface here is a rebuilt form that a search found, 0.85 eV below the prepared one in r²SCAN+rVV10, in which the Zr atom has already come out onto the surface, 6.4 Å from its site, and has 6 F as neighbours. An O and an F have also traded sites 8 Å from that atom, which gives 0.2 eV of that gain.", "notation": "Each energy is that of its equation's right side less the left, so it's negative where energy is released. What isn't in square brackets is a gas.", "series": [{"series": "On fluorides and fluorinated surfaces, a metal atom takes 3 NH₂ in exchange for the surface's halide", "what_changes": "the surface", "here": "fluorinated monoclinic ZrO₂(-111), with 18.0 F per nm²"}, {"series": "On fluorinated monoclinic ZrO₂(-111), with 18.0 F per nm², one Zr atom takes 3 of an anionic ligand in exchange for the surface's halide", "what_changes": "the ligand", "here": "NH₂"}, {"series": "On fluorinated monoclinic ZrO₂(-111), with 18.0 F per nm², one Zr atom takes one NH₂ after another", "what_changes": "their number", "here": 3}], "method": {"slab": "The slab was cut from the bulk crystal, with 3 trilayers, of which the lowest is held. Some of the top layer's O were each exchanged for two F, at places that were sought with the learned potential PET-MAD and ranked in r²SCAN+rVV10. That layer is an oxyfluoride, with about a quarter of the F below the surface. Its back has the same ending, which is held too. For this record DFT relaxed all but the 48 held atoms of the slab's 132 (Zr₃₆O₄₈F₄₈), in a periodic cell of 11.97 by 12.18 Å at 114° (1.33 nm²) that is 30 Å high.", "dft": "Plane-wave PAW DFT in our DFT code, with a cutoff of 570 eV (around which the plane waves fade out), the Γ point alone, Gaussian smearing of 0.02 eV and a dipole correction. Each gas is one molecule in a box, at the same cutoff. Structures were converged on r²SCAN+rVV10's own forces, to 0.03 eV/Å unless a doubt says otherwise, by our optimiser, in which a learned potential only chooses the next point. Each energy is then a single point with a search for lower electronic states, magnetic ones included. The values in HSE06-D3(BJ), rev-vdW-DF2, RPBE and ωB97M-V are such single points on r²SCAN+rVV10's structures, and not those methods' own minima or saddles. RPBE has no dispersion term, so can put a state that dispersion binds, as it does a large adsorbed molecule, far too high.", "search": "Each changed surface was searched with the potential PET-MAD-S 1.6, learned from r²SCAN without spin, with D3(BJ) added, in 432 to 768 relaxations from random starts, short hot dynamics, ligands placed anew and hops of anions. Only forms in which every ligand is whole and bonded to the reacting atom, and no other metal atom has moved by over 1.6 Å, were counted. Those counts include a deeper search, from new starts and with more moves of anions, for the starting surface, the surface with 2 NH₂ on its Zr atom and 2 F fewer, the surface with 3 NH₂ on its Zr atom and 3 F fewer and the surface without its Zr atom and 4 F. The prepared surface stays the start unless DFT puts another form over 0.1 eV lower. A further search began from a form of the state before that DFT had relaxed. The vacancy was also searched without the limit on moves, which found nothing over 0.1 eV below the given form. More starts were then made from these states' forms and their relatives' (with other ligands, or more or fewer, on this slab or a like one), and most were first relaxed and ranked with a second learned potential. Such a start led DFT to the given form of [the starting surface], [the surface with 2 NH₂ on its Zr atom and 2 F fewer] and [the surface without its Zr atom and 4 F]. This record's counts and times leave out that ranking, and the starts that weren't kept. Molecules' shapes and spins were searched with the learned potential OrbMol-v2. DFT relaxed the lowest one or few of each, and its own lowest is given. A lower form may exist."}, "known_errors": ["This sort missed our check against the temperatures at which chlorosilanes and TiCl₄ begin to etch fluoride powders, which tests only an order. Over 17 cases, the energy of an atom's whole removal from one flat face in r²SCAN+rVV10 put 28 of 38 like pairs (74%) in the measured order, where the mark was 75% and chance gives 50%. Those cases rest on seven slabs, and no other ligand or sort of surface was tested.", "A search with twice the effort and another seed led DFT to a form of one of the changed surfaces over 0.1 eV lower in 11 of 46 repeated cases (by up to 1.33 eV). Those repeats were made without any deeper search. On halides, slabs with 1.5 to 2.1 times the atoms changed 12 cases' energies by 0.076 eV on average (2.1% of their mean size), and by at most 0.22. VASP, on the same structures and where it found the same total moments, changed 26 cases' energies by 0.035 eV on average (1.3% of their mean size), and by at most 0.18. A finer k-mesh changed 24 cases' energies by 0.007 eV on average (0.2% of their mean size), and by at most 0.08.", "With two or more ligands on the atom, one search alone can miss a far lower form. ", "Molecules and crystals passed our check of the changes between like cases, against measured or tabulated enthalpies, which include the vibrations that these energies lack. r²SCAN+rVV10's mean errors, with their shares of the enthalpies' mean size, were 0.17 eV (5%) for 19 sublimations of halides, 0.10 eV (9%) for 13 gaseous dimers and adducts, 0.31 eV (33%) for 9 gas reactions that each exchange two to four F for Cl (half of it from InF₃ alone) and 0.33 eV (35%) for 4 reactions that form gaseous acetylacetonates. In the first two groups its values mostly lie above the enthalpies. On r²SCAN+rVV10's structures the four shares were 4, 8, 50 and 52% in HSE06-D3(BJ); 11, 10, 39 and 46% in rev-vdW-DF2; 43, 42, 41 and 53% in RPBE; 4, 5, 35 and 24% in ωB97M-V.", "Energies are electronic ones, extrapolated to no smearing, with no zero-point, thermal or entropy terms and no spin–orbit coupling. They hold for this slab and coverage, and the slab's size wasn't varied for this case.", "These are differences between minima. No barrier was calculated, nor any decomposition of the ligands, and each gas is the one written molecule, though some would condense or form larger ones."], "doubts": ["Some of these results are doubtful; see the notes after them."], "values": [{"quantity": "energy to take up the last ligand from its acid", "definition": "[the surface with 2 NH₂ on its Zr atom and 2 F fewer] + NH₃ → [the surface with 3 NH₂ on its Zr atom and 3 F fewer] + HF", "eV": {"r²SCAN+rVV10": 0.87, "HSE06-D3(BJ)": 0.75, "rev-vdW-DF2": 0.89, "RPBE": 1.31, "ωB97M-V": 0.73}, "agreement": "The 4 methods with dispersion agree on the sign, and span 0.16 eV, or 18% of r²SCAN+rVV10's value. RPBE, without dispersion, has the same sign as r²SCAN+rVV10."}, {"quantity": "energy for the atom to leave with its ligands", "definition": "[the surface with 3 NH₂ on its Zr atom and 3 F fewer] → [the surface without its Zr atom and 4 F] + ZrF(NH₂)₃", "eV": {"r²SCAN+rVV10": 4.16, "HSE06-D3(BJ)": 4.1, "rev-vdW-DF2": 3.39, "RPBE": 0.8, "ωB97M-V": 4.35}, "agreement": "The 4 methods with dispersion agree on the sign, and span 0.96 eV, or 23% of r²SCAN+rVV10's value. RPBE, without dispersion, has the same sign as r²SCAN+rVV10."}, {"quantity": "energy for the atom to leave as its plain halide", "definition": "[the starting surface] → [the surface without its Zr atom and 4 F] + ZrF₄", "eV": {"r²SCAN+rVV10": 2.66, "HSE06-D3(BJ)": 2.46, "rev-vdW-DF2": 2.09, "RPBE": 0.89, "ωB97M-V": 2.71}, "agreement": "The 4 methods with dispersion agree on the sign, and span 0.62 eV, or 23% of r²SCAN+rVV10's value. RPBE, without dispersion, has the same sign as r²SCAN+rVV10."}, {"quantity": "energy of the whole removal from this site", "definition": "[the starting surface] + 3 NH₃ → [the surface without its Zr atom and 4 F] + ZrF(NH₂)₃ + 3 HF", "eV": {"r²SCAN+rVV10": 6.53, "HSE06-D3(BJ)": 6.1, "rev-vdW-DF2": 5.84, "RPBE": 4.75, "ωB97M-V": 6.45}, "agreement": "The 4 methods with dispersion agree on the sign, and span 0.69 eV, or 11% of r²SCAN+rVV10's value. RPBE, without dispersion, has the same sign as r²SCAN+rVV10."}], "notes": ["With 2 NH₂, 1 of the surface's own O has changed site. That state's energy includes this, on which the methods can differ much.", "With 2 NH₂, the Zr atom has moved 6.4 Å from its place in the rebuilt surface.", "With 3 NH₂, 1 of the surface's own O has changed site. That state's energy includes this, on which the methods can differ much.", "With 3 NH₂, the Zr atom has moved 6.5 Å from its place in the rebuilt surface."], "states": {"about": "All of these are r²SCAN+rVV10's, unless a key names another method. An atom's number is its place in the cell, and a bonded neighbour is any atom within about 1.3 times the sum of the covalent radii. A slab's gap and edges are those of the whole thin slab at its k-points, surface states and underside included, so they aren't the material's own. Where a molecule has no bound empty level, its LUMO is a state of its box. The dipole is the whole cell's, and is positive where its positive end is on top. Numbers differ from state to state. Positions are those of the reacting atom, its ligands and their bonded neighbours, or of the atoms around a vacancy, with the vacuum along +z.", "each": [{"state": "the starting surface", "formula": "Zr₃₆O₄₈F₄₈", "other_starts_relaxed_by_dft_lie_higher_by_eV": [0.19, 0.33, 0.33, 0.37, 0.37, 0.43, 0.43, 0.85], "bonded_neighbours_Å": {"Zr112": "F128 1.89, F131 1.89, F95 1.90, F124 2.22, F130 2.22, F127 2.24"}, "bonds_that_tie_it_to_the_surface_Å": {"Zr112": [2.22, 2.22, 2.24]}, "bader_charges_e": {"Zr112": 2.82}, "gap_eV": {"r²SCAN+rVV10": 4.6, "HSE06-D3(BJ)": 5.74}, "band_edges_from_the_vacuum_eV": {"r²SCAN+rVV10": {"highest_filled": -9.79, "lowest_empty": -5.18}, "HSE06-D3(BJ)": {"highest_filled": -10.65, "lowest_empty": -4.91}}, "dipole_e_Å": -0.2, "positions_Å": "F95 0.27 -3.77 18.82; Zr112 -0.48 -2.16 18.16; F124 -1.20 -0.70 16.65; F127 0.88 -2.41 16.40; F128 -1.99 -1.82 19.26; F130 -1.85 -3.40 16.92; F131 0.73 -0.84 18.77"}, {"state": "the surface with 2 NH₂ on its Zr atom and 2 F fewer", "formula": "Zr₃₆N₂H₄O₄₈F₄₆", "other_starts_relaxed_by_dft_lie_higher_by_eV": [0.4, 0.43, 0.49, 0.53, 0.54, 1.11, 1.12, 1.12, 1.18], "bonded_neighbours_Å": {"Zr111": "F120 1.89, F130 1.90, F127 2.18, F124 2.25, N134 2.25, N131 2.31, O108 2.73"}, "bonds_that_tie_it_to_the_surface_Å": {"Zr111": [2.18, 2.25, 2.73]}, "ligands'_bonds_to_metal_atoms_Å": ["NH₂: N131–Zr106 2.21, N131–Zr111 2.31", "NH₂: N134–Zr111 2.25, N134–Zr113 2.23"], "rise_from_its_starting_place_Å": -0.58, "bader_charges_e": {"Zr111": 2.71, "N131": -1.33, "N134": -1.34, "sum over the ligands": -1.07}, "gap_eV": {"r²SCAN+rVV10": 4.0, "HSE06-D3(BJ)": 5.05}, "dipole_e_Å": 0.05}, {"state": "the surface with 3 NH₂ on its Zr atom and 3 F fewer", "formula": "Zr₃₆N₃H₆O₄₈F₄₅", "other_starts_relaxed_by_dft_lie_higher_by_eV": [0.04, 0.15, 0.49, 0.66, 1.29, 1.29, 1.52], "bonded_neighbours_Å": {"Zr111": "F100 1.89, F94 2.04, N133 2.19, N130 2.21, N136 2.28, O108 2.34"}, "bonds_that_tie_it_to_the_surface_Å": {"Zr111": [2.04, 2.34]}, "ligands'_bonds_to_metal_atoms_Å": ["NH₂: N130–Zr111 2.21, N130–Zr113 2.28", "NH₂: N133–Zr103 2.36, N133–Zr111 2.19", "NH₂: N136–Zr106 2.25, N136–Zr111 2.28"], "rise_from_its_starting_place_Å": -0.79, "bader_charges_e": {"Zr111": 2.68, "N130": -1.36, "N133": -1.37, "N136": -1.34, "sum over the ligands": -1.68}, "gap_eV": {"r²SCAN+rVV10": 4.4, "HSE06-D3(BJ)": 5.47}, "band_edges_from_the_vacuum_eV": {"r²SCAN+rVV10": {"highest_filled": -8.31, "lowest_empty": -3.91}, "HSE06-D3(BJ)": {"highest_filled": -9.1, "lowest_empty": -3.63}}, "dipole_e_Å": 0.72, "positions_Å": "F94 -4.20 0.69 16.48; F100 -5.35 1.60 19.22; Zr103 -7.40 3.43 14.68; Zr106 -4.33 2.08 14.56; O108 -6.21 1.51 15.07; Zr111 -5.76 1.64 17.37; Zr113 -7.67 -0.22 15.01; N130 -7.43 0.20 17.24; H131 -8.34 0.48 17.60; H132 -7.20 -0.67 17.72; N133 -7.06 3.36 17.01; H134 -6.71 4.28 17.31; H135 -7.99 3.30 17.42; N136 -4.25 3.14 16.55; H137 -4.45 4.12 16.67; H138 -3.36 2.96 17.00"}, {"state": "NH₃", "formula": "NH₃", "bonded_neighbours_Å": {"H1": "N2 1.01"}, "bader_charges_e": {"H1": 0.35, "N2": -1.05}}, {"state": "HF", "formula": "HF", "bonded_neighbours_Å": {"H1": "F2 0.92"}, "bader_charges_e": {"H1": 0.72, "F2": -0.72}}, {"state": "the surface without its Zr atom and 4 F", "formula": "Zr₃₅O₄₈F₄₄", "other_starts_relaxed_by_dft_lie_higher_by_eV": [0.06, 0.09, 0.1, 0.12, 0.15, 1.17, 1.21, 1.3, 1.33, 1.37], "bonded_neighbours_Å": {"F123": "Zr105 1.89", "F126": "Zr111 1.89", "F121": "Zr102 1.89", "Zr105": "F123 1.89, F99 2.23, O92 2.12, O109 2.15, O89 2.19, O86 2.23, O79 2.25", "F124": "Zr106 1.90", "Zr112": "F127 1.88, F117 2.12, F100 2.24, F114 2.41, O85 2.06, O109 2.15, O89 2.16", "Zr106": "F124 1.90, F119 2.19, O88 2.11, O108 2.13, O85 2.16, O91 2.25, O80 2.30"}, "gap_eV": {"r²SCAN+rVV10": 4.55, "HSE06-D3(BJ)": 5.69}, "dipole_e_Å": 0.01, "positions_Å": "Zr105 8.45 9.46 14.56; Zr106 14.61 13.20 14.60; Zr112 11.37 10.92 15.24; F121 5.50 10.90 16.69; F123 8.24 9.57 16.44; F124 14.81 12.93 16.47; F126 4.81 7.33 17.01"}, {"state": "ZrF(NH₂)₃", "formula": "ZrN₃H₆F", "bonded_neighbours_Å": {"Zr1": "F2 1.93, N9 2.04, N3 2.04, N6 2.04"}, "bader_charges_e": {"Zr1": 2.53, "F2": -0.73, "N3": -1.34, "N6": -1.34, "N9": -1.34}, "homo_lumo_gap_eV": {"r²SCAN+rVV10": 5.19, "HSE06-D3(BJ)": 5.94}, "positions_Å": "Zr1 9.08 7.82 8.65; F2 10.53 6.59 8.31; N3 7.38 6.84 9.22; H4 7.35 6.05 9.84; H5 6.45 6.99 8.85; N6 9.55 9.14 10.15; H7 8.97 9.37 10.95; H8 10.45 9.58 10.27; N9 8.62 8.93 7.00; H10 8.59 8.57 6.05; H11 8.50 9.93 6.96"}, {"state": "ZrF₄", "formula": "ZrF₄", "bonded_neighbours_Å": {"Zr1": "F5 1.90, F3 1.90, F2 1.90, F4 1.90"}, "bader_charges_e": {"Zr1": 2.75, "F5": -0.69}}]}, "notes_on_the_results": {"doubts": ["In the surface with 2 NH₂ on its Zr atom and 2 F fewer, 3 atoms that lay over 6 Å from the site have moved by over 0.9 Å, so its energy includes a wider rearrangement, and may depend on the cell.", "In the surface with 3 NH₂ on its Zr atom and 3 F fewer, 4 atoms that lay over 6 Å from the site have moved by over 0.9 Å, so its energy includes a wider rearrangement, and may depend on the cell."]}, "run_times": ["r²SCAN+rVV10 relaxation in our DFT code, with the learned potential PET-MAD choosing the steps, 58 runs (127 to 138 atoms): 41 to 379 s each on 16 vCPUs (AMD EPYC, AMD EPYC 9755, Intel Xeon).", "r²SCAN+rVV10 single point in our DFT code, with a search for lower electronic states, 58 runs (127 to 138 atoms): 79 to 429 s each on 16 vCPUs (AMD EPYC, AMD EPYC 9755, Intel Xeon, Intel Xeon 6975P-C).", "search for low forms with the learned potential PET-MAD and D3(BJ), 15 runs (127 to 138 atoms): 935 to 5,855 s each on 16 vCPUs (AMD EPYC, Intel Xeon).", "search for low forms with the learned potential PET-MAD and D3(BJ), 2 runs (132 atoms): 2,909 to 4,368 s each on 32 vCPUs (AMD EPYC, Intel Xeon).", "rev-vdW-DF2 single point in our DFT code, with a search for lower electronic states, 5 runs (127 to 138 atoms): 92 to 159 s each on 16 vCPUs (AMD EPYC 9755, Intel Xeon 6975P-C).", "RPBE single point in our DFT code, with a search for lower electronic states, 5 runs (127 to 138 atoms): 76 to 105 s each on 16 vCPUs (AMD EPYC 9755, Intel Xeon 6975P-C).", "HSE06-D3(BJ) single point in our DFT code, with a search for lower electronic states, 5 runs (127 to 138 atoms): 18 to 25 s each on one H100.", "ωB97M-V single point in our DFT code, with a search for lower electronic states, 5 runs (127 to 138 atoms): 46 to 75 s each on one H100.", "search for a molecule's low forms with the learned potential OrbMol-v2, 4 runs (2 to 11 atoms): 13 to 27 s each on 8 vCPUs (AMD EPYC, Intel Xeon).", "r²SCAN+rVV10 relaxation of a molecule in our DFT code, with the learned potential OrbMol-v2 choosing the steps, 4 runs (2 to 11 atoms): 12 to 50 s each on 16 vCPUs (AMD EPYC, Intel Xeon).", "r²SCAN+rVV10 single point of a molecule in our DFT code, with a search for lower electronic states, 4 runs (2 to 11 atoms): 32 to 152 s each on 8 vCPUs (AMD EPYC, Intel Xeon).", "rev-vdW-DF2 single point of a molecule in our DFT code, with a search for lower electronic states, 4 runs (2 to 11 atoms): 18 to 87 s each on 8 vCPUs (AMD EPYC, Intel Xeon).", "RPBE single point of a molecule in our DFT code, with a search for lower electronic states, 4 runs (2 to 11 atoms): 9 to 54 s each on 8 vCPUs (AMD EPYC, Intel Xeon).", "HSE06-D3(BJ) single point of a molecule in our DFT code, with a search for lower electronic states, 2 runs (2 to 4 atoms): 19 to 54 s each on 8 vCPUs (AMD EPYC, Intel Xeon).", "ωB97M-V single point of a molecule in our DFT code, with a search for lower electronic states, 2 runs (2 to 4 atoms): 66 to 191 s each on 8 vCPUs (AMD EPYC, Intel Xeon).", "HSE06-D3(BJ) single point of a molecule in our DFT code, with a search for lower electronic states (11 atoms): 76 s on 16 vCPUs (Intel Xeon).", "ωB97M-V single point of a molecule in our DFT code, with a search for lower electronic states (11 atoms): 102 s on 16 vCPUs (AMD EPYC).", "HSE06-D3(BJ) single point of a molecule in our DFT code, with a search for lower electronic states (5 atoms): 12 s on one H200.", "ωB97M-V single point of a molecule in our DFT code, with a search for lower electronic states (5 atoms): 14 s on one H200."]}